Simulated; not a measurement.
{"formula": "FrICl6", "space_group": "R-3m", "property": "band gap under pressure", "method": {"name": "r²SCAN+rVV10, from cells of slightly less and more volume with the shape and atoms relaxed, at 0 K", "program": "dft", "known_error": "In our tests of r²SCAN on nine mostly stiff crystals without moments, the gap's dE/d ln V was on average 1.0 eV from the measured one and its dE/dP 7 meV per GPa, though a soft crystal's error per GPa can be many times that."}, "notes": ["The slopes leave out spin–orbit coupling, which can change them.", "The remaining notes are on the crystal's structure and ground state.", "Nearly all the compounds of Fr from which the hull is built are copies of like elements' compounds, so a missing competing phase is likelier than usual.", "The gap of a halide in r²SCAN+rVV10 is typically 25 to 35% too narrow, by our tests.", "With spin–orbit coupling a gap in r²SCAN+rVV10 is usually too narrow, so it needn't be nearer the real one than the gap without."], "values": {"gap_slope_with_pressure_meV_per_GPa": -103, "gap_slope_with_log_volume_eV": 1.42, "least_direct_gap_slope_with_log_volume_eV": 1.29, "hydrostatic_bulk_modulus_GPa": 13.8}, "structure": {"cell": {"a": 9.896, "c": 8.994}, "sites": [["Fr", "3a", 0, 0, 0], ["I", "3b", 0, 0, 0.5], ["Cl", "18h", 0.1177, 0.8823, 0.663]], "relaxed_in": "r²SCAN+rVV10", "starting_structure": "a guess, made by putting other elements into another crystal's structure, with its cell estimated from like compounds, by learned potentials and a fit to DFT's volumes"}, "ground_state": {"method": "r²SCAN+rVV10", "program": "dft", "energy_above_hull_meV_per_atom": 13, "band_gap_eV": 2.4, "band_gap_with_spin_orbit_eV": 2.01, "magnetic_order": "none"}, "notes_on_the_results": {"notes": ["With 2% less and more volume (steps of 0.02 in ln V), and the shape and atoms relaxed, the pressure changes by +0.29 and −0.26 GPa, which is a bulk modulus of 13.8 GPa. Each 1% of volume changes a by 0.36% and c by 0.28%.", "The r²SCAN+rVV10 gap changes by −29 meV when squeezed and by +28 meV when stretched, so dE/d ln V is 1.42 eV and dE/dP is −103.0 meV per GPa.", "The least direct gap changes by −26 meV when squeezed and by +25 meV when stretched, so its dE/d ln V is 1.29 eV and its dE/dP is −93.5 meV per GPa."]}, "run_times": {"this_property": ["r²SCAN+rVV10 relaxation in a fixed cell, 5 runs (8 atoms, 160 k-points): from 10 s (1 step) to 27 s (3 steps) on 16 vCPUs (Intel Xeon), summing to 92 s.", "r²SCAN+rVV10 single point with band energies, 3 runs (8 atoms, 54 k-points, bands at 34 k-points): 28 to 31 s each on 4 vCPUs (Intel Xeon), summing to 90 s.", "Together these used 31 vCPU-minutes."]}}